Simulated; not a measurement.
{"formula": "Mn3Fe13", "space_group": "Amm2", "property": "Bader charges", "method": {"name": "r²SCAN, with Bader's analysis of the density", "program": "our DFT code", "known_error": "In our tests on over 100 crystals, our DFT code's and VASP's mean charges of an element differed by 0.01 e in the median, and by about 0.3 e at most, in perchlorates, where our DFT code's match a calculation with all the electrons."}, "notes": ["Sites are numbered by element in the order of the structure's list, and are given only where an element's atoms differ by 0.05 e or more.", "A Bader charge is not an oxidation state: in a salt it's usually smaller, and in an alloy it also counts how the atoms share the space.", "Our own script averages the atoms' charges, and gives any maximum of the density on a bond between two like atoms of a non-metal or metalloid to those atoms.", "Electrons between the atoms, as in an electride, count as an atom's unless the density has a maximum there.", "The remaining notes are on the crystal's structure and ground state.", "r²SCAN puts the magnetic metals Cr, Fe and Co too low in energy beside many of their compounds, so one that has been made can seem unstable, most of all where that element is among its competing phases.", "r²SCAN can give a metal moments that are too large, or that the real one lacks, and can choose the wrong order."], "caution": "The crystal's structure or ground state is in some doubt; see the notes after the results.", "structure": {"cell": {"a": 8.085, "b": 8.264, "c": 5.785}, "sites": [["Mn", "2a", 0, 0, 0], ["Mn", "4c", 0.2495, 0, 0.2528], ["Fe", "2a", 0, 0, 0.5118], ["Fe", "2b", 0.5, 0, -0.0139], ["Fe", "2b", 0.5, 0, 0.5055], ["Fe", "4c", 0.2533, 0, 0.7406], ["Fe", "4d", 0, 0.2479, 0.2558], ["Fe", "4e", 0.5, 0.2554, 0.7471], ["Fe", "8f", 0.2494, 0.2489, -0.0017]], "relaxed_in": "r²SCAN", "starting_structure": "a calculated one from the Alexandria database"}, "values": {"mean_charges_e": {"Mn": 0.24, "Fe": -0.06}, "charges_of_unlike_sites_e": {"Fe1": -0.07, "Fe2": -0.02, "Fe3": -0.08, "Fe4": -0.07, "Fe5": -0.1, "Fe6": 0.0, "Fe7": -0.05}, "mean_basin_volumes_Å3": {"Mn": 11.8, "Fe": 12.1}}, "ground_state": {"method": "r²SCAN", "program": "our DFT code", "energy_above_hull_meV_per_atom": 76, "magnetic_order": "ferrimagnetic"}, "notes_on_the_results": {"notes": ["The remaining notes are on the crystal's structure and ground state.", "The crystal's relaxation moved far from the starting structure."]}, "run_times": {"this_property": ["Our DFT code, r²SCAN single point with Bader charges (16 atoms, 500 k-points, spin-polarised): 1.7 min on 16 vCPUs (AMD EPYC)."]}}